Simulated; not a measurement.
{"formula": "TlCl", "space_group": "Pm-3m", "property": "the band gap as a Kohn–Sham gap plus an explicit derivative discontinuity", "method": {"name": "the GLLB-SC potential, starting from the crystal as relaxed in r²SCAN+rVV10", "program": "GPAW 26.7.0", "run_in": "GLLB-SC", "in_general": "Kuisma and colleagues' potential (2010) models exact exchange, and jumps when an electron is added. It runs self-consistently on the ground state's structure, in any antiferromagnetic order, without spin–orbit coupling. Against measured gaps (Tran and Blaha's list, 2017), at measured cells, ours err by 0.35 eV without bias for 29 common s–p semiconductors. They average 0.8 eV too high for 19 wide-gap insulators, and 0.9 too low for four copper(I) compounds. GPAW gives the levels and the discontinuity, and our own scripts find the band edges. Any check in JDFTx uses pseudopotentials from an atomic solver of our own, since it can't read GPAW's files."}, "structure": {"cell": {"a": 3.794}, "sites": [["Tl", "1a", 0, 0, 0], ["Cl", "1b", 0.5, 0.5, 0.5]], "relaxed_in": "r²SCAN+rVV10", "starting_structure": "a measured one from the Crystallography Open Database"}, "values": {"band_gap_in_GLLB-SC_in_eV": 3.71, "excess_of_the_least_direct_gap_over_the_band_gap_in_GLLB-SC_in_eV": 0}, "notes_on_the_results": {"notes": ["Band gap in GLLB-SC, by GPAW, on the structure that r²SCAN+rVV10 gave: 3.71 eV, direct, at X.", "The Kohn–Sham levels lie 2.61 eV apart, and the derivative discontinuity raises the empty ones by 1.10 eV.", "Band gap in r²SCAN+rVV10 itself, by our DFT code in the ground state: 2.36 eV, direct, at X."]}, "run_times": {"this_calculation": ["GPAW, GLLB-SC ground state and band-edge search (2 atoms, 256 k-points): 19 s on 16 vCPUs (AMD EPYC)."]}}